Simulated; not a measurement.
{"material": "Mo₃P on AlSb(001)", "family": "metallic compounds on III–V and II–VI semiconductors", "design": {"semiconductor": "AlSb", "face": "(001)", "contact": "Mo3P"}, "name": "Mo₃P on AlSb(001)", "semiconductor": "AlSb", "semiconductor_face": "(001)", "contact": "Mo3P", "contact_structure": "relaxed from COD 4333614", "contact_space_group": "I-42m", "spin": "none, so any magnetic order is left out", "terminating_element": null, "segregated_element": null, "method": "Periodic cells of alternating semiconductor and contact, each with two interfaces and its own orientation of the contact, which takes the strain. The learned potential PET-MAD chose each cell's endings and arrangement. Our DFT code then relaxed all but the semiconductor's middle in r²SCAN (PAW, 480 eV). A barrier joins r²SCAN's Fermi level to the bulk's HSE06 band edges through the electrostatic potential in that middle, with spin–orbit coupling in the valence edge. It and the interface energy are means of the cell's two interfaces. The interface energy is against the bulk semiconductor and the strained contact, whose strain energy is the learned potential's, at the chemical potentials given, which are in the middle of any range that is left free, and against the pure element for any added atoms. That with no reservoir has each cell at the potentials that favour it least, of those that the two crystals allow. A relaxation has settled once its forces are under 0.12 eV/Å and the next step promises under 0.03 eV, or once they are under 0.35 eV/Å and two steps have gained under 0.03 eV.", "check_against_measurements": {"summary": "This method failed its comparison with measurements on such contacts. Against 47 published barriers of cleanly laid contacts on III–V crystals, nearly all pure metals and two on an antimony-covered face, it was 0.30 eV off (root mean square), and 0.19 eV too low on average. The difference between two contacts on one crystal was 0.22 eV off, which is worse than the 0.17 eV of predicting none, though the difference between two semiconductors under one metal did beat that. These compounds, the ordered alloys and interface energies are unchecked. So these values are this method's, and aren't known to be a real contact's.", "properties": {}}, "notes": ["every interface is clean and at 0 K; the search lets the outer 3 to 4 Å of each crystal mix, which for a reactive metal can take up most or all of the contact, as that may be only 11 Å thick", "the search is short and can miss the lowest arrangement, and the barriers have no image lowering or band bending", "the k-mesh is shifted to leave out the zone's centre, so states at a band's very edge aren't sampled; a negative barrier means that the Fermi level lies in the band, and its size is rough", "VASP supplied the band edges' small steps from the k-mesh to the true extrema, and the spin–orbit shift"], "electron_barrier_eV": 1.07, "hole_barrier_eV": 0.5, "hse06_band_gap_eV": 1.57, "interface_energy_J_per_m2": 1.15, "interface_energy_with_no_reservoir_J_per_m2": 1.49, "values_are": "means over the cells", "cells_without_a_result": 0, "barrier_standard_error_eV": 0.08, "barrier_standard_error_is": "from the 0.14 eV by which such a contact's cells usually scatter", "chemical_potentials_against_the_elements_eV": {"Al": -0.27, "Sb": -0.27, "Mo": -0.24, "P": -0.72}, "cells": [{"contact_face": "(100)", "contact_strains_percent": [1.4, -0.3], "area_angstrom2": 95.5, "formula": "Al45Mo76P28Sb40", "electron_barrier_eV": 1.15, "hole_barrier_eV": 0.42, "interface_energy_J_per_m2": 1.11, "rough_electron_barriers_at_the_semiconductors_upper_and_lower_faces_from_the_field_in_its_middle_eV": [1.31, 1.0], "k_mesh": [4, 4, 1], "largest_force_eV_per_angstrom": 0.105, "relaxation_settled": true, "thickest_mixed_layer_angstrom": 0.0, "contact_atoms": 104, "contact_atoms_over_3.6_angstrom_from_the_semiconductors": 70, "structure_from_the_learned_potential": {"lattice_angstrom": [[4.37, 8.74, 0.0], [-8.74, 4.37, 0.0], [3.29, 2.408, 41.598]], "species": ["Mo", "Mo", "Mo", "Mo", "P", "P", "Mo", "P", "P", "Mo", "Mo", "Mo", "Mo", "Mo", "Mo", "Mo", "Mo", "Mo", "P", "Mo", "Mo", "Mo", "P", "P", "Mo", "P", "Al", "Al", "Al", "Al", "Al", "Al", "Sb", "Sb", "Sb", "Sb", "Sb", "Al", "Al", "Al", "Al", "Al", "Sb", "Sb", "Sb", "Sb", "Sb", "Al", "Al", "Al", "Al", "Al", "Sb", "Sb", "Sb", "Sb", "Sb", "Al", "Al", "Al", "Al", "Al", "Sb", "Sb", "Sb", "Sb", "Sb", "Al", "Al", "Al", "Al", "Al", "Sb", "Sb", "Sb", "Sb", "Sb", "Al", "Al", "Al", "Al", "Al", "Sb", "Sb", "Sb", "Sb", "Sb", "Al", "Al", "Al", "Al", "Al", "Sb", "Sb", "Sb", "Sb", "Sb", "Al", "Al", "Al", "Al", "Al", "Sb", "Sb", "Sb", "Sb", "Sb", "Al", "Al", "Al", "Al", "P", "P", "P", "P", "Mo", "Mo", "Mo", "Mo", "Mo", "Mo", "Mo", "Mo", "Mo", "Mo", "Mo", "Mo", "Mo", "Mo", "P", "P", "P", "P", "Mo", "Mo", "Mo", "Mo", "Mo", "Mo", "Mo", "Mo", "Mo", "Mo", "P", "P", "P", "P", "Mo", "Mo", "Mo", "Mo", "Mo", "Mo", "Mo", "Mo", "Mo", "Mo", "Mo", "Mo", "Mo", "Mo", "P", "P", "P", "P", "Mo", "Mo", "Mo", "Mo", "Mo", "Mo", "Mo", "Mo", "Mo", "Mo", "P", "P", "P", "P", "Mo", "Mo", "Mo", "Mo", "Mo", "Mo", "Mo", "Mo", "Mo", "Mo"], "cartesian_positions_angstrom": [[-4.332, 13.027, -15.663], [-0.1, 8.388, -15.665], [-2.272, 4.046, -15.658], [-6.504, 8.612, -15.623], [-5.47, 4.16, -15.576], [-3.267, 8.492, -15.55], [-4.547, 10.395, -14.807], [-0.026, 4.151, -14.75], [2.15, 8.53, -14.756], [-4.208, 2.269, -14.747], [-6.767, 6.01, -14.675], [-1.991, 6.636, -14.633], [1.054, 6.332, -14.128], [-1.132, 1.985, -14.12], [-2.563, 12.135, -13.709], [-4.068, 4.894, -13.688], [-4.653, 7.711, -13.675], [-1.795, 9.248, -13.635], [-5.821, 9.676, -12.922], [3.431, 7.838, -12.828], [0.862, 9.204, -12.819], [-1.377, 4.791, -12.769], [-2.99, 2.92, -12.763], [-8.137, 5.363, -12.748], [1.238, 3.48, -12.731], [-0.638, 7.248, -12.635], [-3.623, 10.29, -12.039], [-5.814, 5.92, -11.996], [-0.848, 11.183, -11.962], [-2.966, 6.764, -11.906], [1.418, 6.539, -11.392], [-0.905, 2.542, -11.295], [2.339, 8.948, -10.211], [-2.435, 8.7, -10.088], [-6.301, 4.161, -10.031], [1.878, 4.293, -10.012], [-2.087, 4.618, -9.953], [-0.024, 8.79, -8.661], [-8.611, 4.297, -8.571], [-4.575, 8.707, -8.539], [-4.253, 4.372, -8.44], [-0.073, 4.41, -8.297], [-4.343, 2.156, -6.979], [-4.381, 6.569, -6.945], [-4.395, 10.89, -6.99], [0.004, 2.113, -6.955], [0.008, 6.673, -6.946], [2.185, 6.555, -5.408], [-2.185, 2.185, -5.408], [-2.185, 6.555, -5.408], [-2.185, 10.925, -5.408], [-6.555, 6.555, -5.408], [2.185, 8.74, -3.863], [-2.185, 4.37, -3.863], [-2.185, 8.74, -3.863], [-6.555, 4.37, -3.863], [2.185, 4.37, -3.863], [-4.37, 8.74, -2.318], [0.0, 0.0, -2.318], [0.0, 4.37, -2.318], [0.0, 8.74, -2.318], [-4.37, 4.37, -2.318], [-4.37, 10.925, -0.772], [0.0, 2.185, -0.772], [0.0, 6.555, -0.772], [-4.37, 2.185, -0.772], [-4.37, 6.555, -0.772], [-2.185, 6.555, 0.772], [-2.185, 10.925, 0.772], [-6.555, 6.555, 0.772], [2.185, 6.555, 0.772], [-2.185, 2.185, 0.772], [-2.185, 8.74, 2.318], [-6.555, 4.37, 2.318], [2.185, 4.37, 2.318], [2.185, 8.74, 2.318], [-2.185, 4.37, 2.318], [0.0, 4.37, 3.863], [0.0, 8.74, 3.863], [-4.37, 4.37, 3.863], [-4.37, 8.74, 3.863], [-4.37, 13.11, 3.863], [0.0, 6.555, 5.408], [-4.37, 2.185, 5.408], [-4.37, 6.555, 5.408], [-4.37, 10.925, 5.408], [0.0, 2.185, 5.408], [-6.554, 6.502, 6.974], [2.182, 6.602, 6.974], [-2.202, 2.144, 6.919], [-2.186, 6.553, 6.978], [-2.169, 10.963, 6.918], [-6.552, 8.737, 8.447], [-2.154, 8.815, 8.456], [-2.214, 4.292, 8.457], [2.092, 8.795, 8.576], [-6.463, 4.309, 8.576], [-0.002, -0.002, 9.995], [-4.34, 8.74, 9.97], [-0.027, 4.366, 9.968], [-4.246, 4.29, 10.21], [-0.126, 8.809, 10.211], [0.736, 2.215, 11.38], [-5.114, 10.888, 11.378], [-3.645, 6.62, 11.503], [-0.73, 6.483, 11.501], [-0.001, 10.92, 11.915], [-6.185, 7.219, 13.474], [1.811, 5.884, 13.476], [-0.528, 1.418, 13.535], [-3.848, 11.686, 13.534], [-2.855, 9.537, 14.156], [-1.52, 3.566, 14.157], [-5.12, 5.147, 14.237], [0.745, 7.956, 14.242], [-3.585, 7.176, 14.287], [-0.791, 5.927, 14.287], [-1.324, 11.535, 14.336], [-3.048, 1.571, 14.339], [0.795, 3.84, 15.154], [-5.17, 9.266, 15.157], [3.02, 8.166, 15.206], [-7.394, 4.94, 15.207], [-1.105, 8.727, 15.624], [-3.272, 4.378, 15.625], [-3.222, 10.974, 16.19], [-1.155, 2.128, 16.192], [-5.404, 6.64, 16.202], [1.028, 6.46, 16.203], [-2.189, 6.551, 16.215], [-4.374, 2.181, 16.254], [1.084, 2.2, 17.066], [-5.459, 10.908, 17.066], [-5.637, 4.05, 17.162], [1.256, 9.051, 17.167], [-3.442, 8.421, 17.175], [-0.94, 4.679, 17.182], [-6.558, 8.739, 17.683], [-8.743, 4.369, 17.697], [-0.8, 7.318, 18.186], [-2.984, 2.963, 18.195], [-3.581, 5.786, 18.191], [-1.397, 10.141, 18.199], [0.362, 5.288, 19.121], [-1.828, 0.92, 19.112], [-4.738, 7.819, 19.12], [-6.919, 3.448, 19.11], [-6.386, 5.917, 19.124], [-4.203, 10.286, 19.123], [-0.174, 2.82, 19.124], [2.011, 7.189, 19.127], [-2.412, 8.12, 20.003], [-4.598, 3.755, 20.004], [-1.965, 4.985, 20.012], [0.222, 9.351, 20.011], [2.183, 4.369, 20.535], [-0.003, -0.002, 20.534], [-4.454, 6.402, 21.069], [-2.27, 10.771, 21.06], [0.074, 6.704, 21.064], [-2.113, 2.33, 21.066], [-7.648, 6.553, 21.162], [-5.463, 10.924, 21.166], [-2.192, 6.558, 21.943], [-4.377, 2.188, 21.94], [-0.156, 4.083, 22.027], [2.031, 8.453, 22.03], [-6.412, 4.648, 22.04], [-4.224, 9.022, 22.044], [-3.285, 4.371, 22.572], [-1.1, 8.742, 22.568], [-6.257, 7.311, 23.092], [-4.074, 11.686, 23.1], [-0.309, 1.426, 23.088], [1.882, 5.788, 23.096], [-5.114, 5.276, 23.997], [-2.927, 9.656, 24.002], [-1.452, 3.462, 23.98], [0.733, 7.826, 23.975], [-3.112, 1.549, 23.982], [-0.921, 5.927, 23.971], [-5.641, 2.808, 23.984], [-3.458, 7.192, 23.985], [0.878, 3.77, 24.891], [3.057, 8.139, 24.898], [-7.452, 4.972, 24.894], [-5.255, 9.345, 24.909], [-3.276, 4.366, 25.424], [-1.087, 8.734, 25.398]]}, "structure_relaxed_in_r2scan": {"lattice_angstrom": [[4.37, 8.74, 0.0], [-8.74, 4.37, 0.0], [3.289, 2.352, 41.641]], "species": ["Mo", "Mo", "Mo", "Mo", "P", "P", "Mo", "P", "P", "Mo", "Mo", "Mo", "Mo", "Mo", "Mo", "Mo", "Mo", "Mo", "P", "Mo", "Mo", "Mo", "P", "P", "Mo", "P", "Al", "Al", "Al", "Al", "Al", "Al", "Sb", "Sb", "Sb", "Sb", "Sb", "Al", "Al", "Al", "Al", "Al", "Sb", "Sb", "Sb", "Sb", "Sb", "Al", "Al", "Al", "Al", "Al", "Sb", "Sb", "Sb", "Sb", "Sb", "Al", "Al", "Al", "Al", "Al", "Sb", "Sb", "Sb", "Sb", "Sb", "Al", "Al", "Al", "Al", "Al", "Sb", "Sb", "Sb", "Sb", "Sb", "Al", "Al", "Al", "Al", "Al", "Sb", "Sb", "Sb", "Sb", "Sb", "Al", "Al", "Al", "Al", "Al", "Sb", "Sb", "Sb", "Sb", "Sb", "Al", "Al", "Al", "Al", "Al", "Sb", "Sb", "Sb", "Sb", "Sb", "Al", "Al", "Al", "Al", "P", "P", "P", "P", "Mo", "Mo", "Mo", "Mo", "Mo", "Mo", "Mo", "Mo", "Mo", "Mo", "Mo", "Mo", "Mo", "Mo", "P", "P", "P", "P", "Mo", "Mo", "Mo", "Mo", "Mo", "Mo", "Mo", "Mo", "Mo", "Mo", "P", "P", "P", "P", "Mo", "Mo", "Mo", "Mo", "Mo", "Mo", "Mo", "Mo", "Mo", "Mo", "Mo", "Mo", "Mo", "Mo", "P", "P", "P", "P", "Mo", "Mo", "Mo", "Mo", "Mo", "Mo", "Mo", "Mo", "Mo", "Mo", "P", "P", "P", "P", "Mo", "Mo", "Mo", "Mo", "Mo", "Mo", "Mo", "Mo", "Mo", "Mo"], "cartesian_positions_angstrom": [[-4.339, 13.113, -15.707], [-0.072, 8.42, -15.718], [-2.241, 4.095, -15.675], [-6.515, 8.664, -15.657], [-5.477, 4.203, -15.589], [-3.288, 8.561, -15.59], [-4.615, 10.444, -14.852], [-0.016, 4.201, -14.744], [2.164, 8.562, -14.761], [-4.13, 2.325, -14.817], [-6.805, 6.053, -14.683], [-1.959, 6.713, -14.68], [1.066, 6.376, -14.138], [-1.124, 2.022, -14.135], [-2.583, 12.143, -13.786], [-4.063, 4.967, -13.711], [-4.661, 7.759, -13.708], [-1.801, 9.341, -13.767], [-5.797, 9.717, -12.926], [3.459, 7.846, -12.843], [0.829, 9.291, -12.873], [-1.364, 4.872, -12.81], [-2.997, 2.979, -12.804], [-8.151, 5.39, -12.732], [1.266, 3.502, -12.756], [-0.643, 7.334, -12.668], [-3.571, 10.222, -12.063], [-5.807, 5.918, -11.993], [-0.876, 11.314, -12.014], [-2.97, 6.87, -11.918], [1.338, 6.472, -11.424], [-0.937, 2.595, -11.315], [2.316, 8.894, -10.282], [-2.424, 8.723, -10.031], [-6.31, 4.187, -10.007], [1.895, 4.247, -10.024], [-2.063, 4.651, -9.949], [-0.008, 8.76, -8.659], [-8.634, 4.3, -8.582], [-4.566, 8.687, -8.508], [-4.244, 4.346, -8.434], [-0.054, 4.378, -8.298], [-4.342, 2.129, -6.975], [-4.379, 6.541, -6.926], [-4.401, 10.895, -6.985], [-0.001, 2.096, -6.944], [0.011, 6.644, -6.943], [2.185, 6.555, -5.408], [-2.185, 2.185, -5.408], [-2.185, 6.555, -5.408], [-2.185, 10.925, -5.408], [-6.555, 6.555, -5.408], [2.185, 8.74, -3.863], [-2.185, 4.37, -3.863], [-2.185, 8.74, -3.863], [-6.555, 4.37, -3.863], [2.185, 4.37, -3.863], [-4.37, 8.74, -2.318], [0.0, 0.0, -2.318], [0.0, 4.37, -2.318], [0.0, 8.74, -2.318], [-4.37, 4.37, -2.318], [-4.37, 10.925, -0.772], [0.0, 2.185, -0.772], [0.0, 6.555, -0.772], [-4.37, 2.185, -0.772], [-4.37, 6.555, -0.772], [-2.185, 6.555, 0.772], [-2.185, 10.925, 0.772], [-6.555, 6.555, 0.772], [2.185, 6.555, 0.772], [-2.185, 2.185, 0.772], [-2.185, 8.74, 2.318], [-6.555, 4.37, 2.318], [2.185, 4.37, 2.318], [2.185, 8.74, 2.318], [-2.185, 4.37, 2.318], [0.0, 4.37, 3.863], [0.0, 8.74, 3.863], [-4.37, 4.37, 3.863], [-4.37, 8.74, 3.863], [-4.37, 13.11, 3.863], [0.0, 6.555, 5.408], [-4.37, 2.185, 5.408], [-4.37, 6.555, 5.408], [-4.37, 10.925, 5.408], [0.0, 2.185, 5.408], [-6.556, 6.506, 6.974], [2.186, 6.604, 6.975], [-2.208, 2.156, 6.919], [-2.185, 6.554, 6.978], [-2.162, 10.952, 6.919], [-6.556, 8.739, 8.444], [-2.143, 8.805, 8.456], [-2.23, 4.304, 8.456], [2.072, 8.807, 8.559], [-6.444, 4.302, 8.558], [-0.001, -0.003, 9.93], [-4.334, 8.76, 9.961], [-0.038, 4.347, 9.96], [-4.25, 4.293, 10.242], [-0.123, 8.815, 10.242], [0.772, 2.2, 11.332], [-5.147, 10.906, 11.333], [-3.626, 6.64, 11.493], [-0.746, 6.466, 11.491], [-0.004, 10.924, 11.917], [-6.278, 7.204, 13.49], [1.896, 5.903, 13.49], [-0.441, 1.455, 13.544], [-3.936, 11.652, 13.544], [-2.821, 9.562, 14.117], [-1.559, 3.547, 14.113], [-5.084, 5.2, 14.229], [0.704, 7.905, 14.231], [-3.637, 7.223, 14.267], [-0.747, 5.883, 14.265], [-1.361, 11.579, 14.324], [-3.015, 1.529, 14.321], [0.78, 3.861, 15.197], [-5.159, 9.249, 15.198], [2.993, 8.188, 15.222], [-7.374, 4.92, 15.226], [-1.116, 8.723, 15.615], [-3.262, 4.386, 15.614], [-3.186, 10.929, 16.19], [-1.196, 2.178, 16.187], [-5.361, 6.593, 16.247], [0.981, 6.513, 16.25], [-2.19, 6.555, 16.172], [-4.372, 2.184, 16.198], [1.081, 2.2, 17.053], [-5.463, 10.91, 17.053], [-5.596, 4.047, 17.173], [1.218, 9.058, 17.172], [-3.404, 8.424, 17.198], [-0.975, 4.684, 17.196], [-6.558, 8.737, 17.693], [-8.746, 4.371, 17.678], [-0.82, 7.3, 18.223], [-3.001, 2.934, 18.223], [-3.562, 5.808, 18.224], [-1.377, 10.176, 18.222], [0.379, 5.286, 19.118], [-1.811, 0.912, 19.111], [-4.757, 7.824, 19.123], [-6.942, 3.456, 19.107], [-6.387, 5.909, 19.126], [-4.198, 10.288, 19.123], [-0.182, 2.822, 19.124], [2.007, 7.2, 19.127], [-2.421, 8.119, 20.028], [-4.604, 3.751, 20.022], [-1.961, 4.991, 20.024], [0.222, 9.358, 20.022], [2.18, 4.371, 20.54], [-0.004, -0.001, 20.532], [-4.454, 6.422, 21.078], [-2.272, 10.794, 21.07], [0.073, 6.691, 21.074], [-2.117, 2.319, 21.069], [-7.647, 6.554, 21.146], [-5.467, 10.926, 21.148], [-2.189, 6.556, 21.971], [-4.382, 2.181, 21.964], [-0.165, 4.075, 22.033], [2.024, 8.446, 22.033], [-6.399, 4.664, 22.041], [-4.216, 9.036, 22.042], [-3.285, 4.366, 22.575], [-1.099, 8.739, 22.59], [-6.256, 7.312, 23.096], [-4.075, 11.678, 23.096], [-0.302, 1.427, 23.088], [1.887, 5.803, 23.096], [-5.1, 5.262, 24.008], [-2.917, 9.637, 24.006], [-1.46, 3.471, 23.99], [0.726, 7.84, 23.997], [-3.106, 1.549, 23.99], [-0.908, 5.933, 23.986], [-5.659, 2.797, 23.986], [-3.465, 7.188, 23.993], [0.872, 3.746, 24.885], [3.053, 8.13, 24.888], [-7.437, 4.988, 24.877], [-5.241, 9.369, 24.898], [-3.27, 4.366, 25.399], [-1.091, 8.73, 25.444]]}}, {"contact_face": "(100)", "contact_strains_percent": [1.4, -0.3], "area_angstrom2": 95.5, "formula": "Al45Mo78P29Sb40", "electron_barrier_eV": 1.0, "hole_barrier_eV": 0.57, "interface_energy_J_per_m2": 1.21, "k_mesh": [4, 4, 1], "largest_force_eV_per_angstrom": 0.087, "relaxation_settled": true, "thickest_mixed_layer_angstrom": 1.2, "contact_atoms": 107, "contact_atoms_over_3.6_angstrom_from_the_semiconductors": 73, "structure_from_the_learned_potential": {"lattice_angstrom": [[4.37, 8.74, 0.0], [-8.74, 4.37, 0.0], [2.576, -3.044, 41.959]], "species": ["Mo", "Mo", "Mo", "Mo", "P", "P", "P", "Mo", "Mo", "P", "Mo", "Mo", "Mo", "Mo", "Mo", "Mo", "Mo", "Mo", "Mo", "Mo", "P", "P", "Mo", "P", "P", "Mo", "Al", "Al", "Al", "Al", "P", "Sb", "Sb", "Sb", "Sb", "Sb", "Al", "Al", "Al", "Al", "Al", "Sb", "Sb", "Sb", "Sb", "Sb", "Al", "Al", "Al", "Al", "Al", "Sb", "Sb", "Sb", "Sb", "Sb", "Al", "Al", "Al", "Al", "Al", "Sb", "Sb", "Sb", "Sb", "Sb", "Al", "Al", "Al", "Al", "Al", "Sb", "Sb", "Sb", "Sb", "Sb", "Al", "Al", "Al", "Al", "Al", "Sb", "Sb", "Sb", "Sb", "Sb", "Al", "Al", "Al", "Al", "Al", "Sb", "Sb", "Sb", "Sb", "Sb", "Al", "Al", "Al", "Al", "Al", "Sb", "Sb", "Sb", "Sb", "Sb", "Al", "Al", "Al", "Al", "Al", "Mo", "Mo", "Al", "P", "Mo", "P", "P", "Mo", "P", "Mo", "Mo", "Mo", "Mo", "Mo", "Mo", "Mo", "Mo", "Mo", "Mo", "Mo", "P", "Mo", "P", "P", "P", "Mo", "Mo", "Mo", "Mo", "Mo", "Mo", "Mo", "Mo", "Mo", "Mo", "P", "P", "Mo", "Mo", "P", "P", "Mo", "Mo", "Mo", "Mo", "Mo", "Mo", "Mo", "Mo", "Mo", "Mo", "Mo", "Mo", "P", "P", "P", "P", "Mo", "Mo", "Mo", "Mo", "Mo", "Mo", "Mo", "Mo", "Mo", "Mo", "P", "P", "Mo", "Mo", "P", "P", "Mo", "Mo", "Mo", "Mo", "Mo", "Mo", "Mo", "Mo"], "cartesian_positions_angstrom": [[2.186, 7.557, -15.566], [-6.844, 5.473, -15.557], [-2.232, 9.691, -15.523], [-2.421, 3.337, -15.467], [2.032, 4.311, -15.472], [-2.321, 6.488, -15.416], [-2.353, 11.933, -14.631], [-0.455, 7.771, -14.639], [-4.213, 5.242, -14.639], [2.113, 9.836, -14.605], [-4.823, 9.983, -14.564], [0.134, 3.037, -14.512], [-0.139, 10.843, -14.027], [4.235, 8.683, -13.978], [-6.001, 7.247, -13.606], [1.363, 5.757, -13.602], [-3.112, 7.985, -13.564], [-1.573, 5.115, -13.464], [-6.051, 4.499, -12.751], [1.447, 8.492, -12.751], [-3.607, 3.878, -12.694], [-1.011, 9.082, -12.665], [-2.953, 10.582, -12.585], [0.787, 1.651, -12.52], [3.325, 6.95, -12.528], [-1.663, 2.39, -12.428], [-4.257, 6.176, -11.958], [-0.307, 6.848, -11.932], [0.525, 3.986, -11.918], [-5.106, 9.04, -11.897], [-2.244, 6.3, -10.802], [2.184, 9.278, -10.21], [-6.573, 3.795, -10.099], [-2.032, 3.85, -9.964], [-2.316, 9.609, -9.951], [-6.481, 7.906, -9.789], [0.019, 8.963, -8.629], [4.328, 8.751, -8.64], [-4.369, 4.212, -8.523], [-4.396, 8.816, -8.407], [0.118, 4.354, -8.394], [-4.371, 2.179, -6.849], [-4.323, 6.504, -7.017], [-4.417, 11.021, -6.939], [0.013, 2.123, -6.936], [0.001, 6.675, -7.071], [2.185, 6.555, -5.408], [-2.185, 2.185, -5.408], [-2.185, 6.555, -5.408], [-2.185, 10.925, -5.408], [-6.555, 6.555, -5.408], [2.185, 8.74, -3.863], [-2.185, 4.37, -3.863], [-2.185, 8.74, -3.863], [-6.555, 4.37, -3.863], [2.185, 4.37, -3.863], [-4.37, 8.74, -2.318], [0.0, 0.0, -2.318], [0.0, 4.37, -2.318], [0.0, 8.74, -2.318], [-4.37, 4.37, -2.318], [-4.37, 10.925, -0.772], [0.0, 2.185, -0.772], [0.0, 6.555, -0.772], [-4.37, 2.185, -0.772], [-4.37, 6.555, -0.772], [-2.185, 6.555, 0.772], [-2.185, 10.925, 0.772], [-6.555, 6.555, 0.772], [2.185, 6.555, 0.772], [-2.185, 2.185, 0.772], [-2.185, 8.74, 2.318], [-6.555, 4.37, 2.318], [2.185, 4.37, 2.318], [2.185, 8.74, 2.318], [-2.185, 4.37, 2.318], [0.0, 4.37, 3.863], [0.0, 8.74, 3.863], [-4.37, 4.37, 3.863], [-4.37, 8.74, 3.863], [-4.37, 13.11, 3.863], [0.0, 6.555, 5.408], [-4.37, 2.185, 5.408], [-4.37, 6.555, 5.408], [-4.37, 10.925, 5.408], [0.0, 2.185, 5.408], [-6.562, 6.566, 6.972], [2.201, 6.489, 6.963], [-2.178, 2.223, 6.938], [-2.192, 6.531, 6.902], [-2.2, 10.959, 6.963], [-2.279, 8.703, 8.403], [2.292, 8.738, 8.404], [-2.239, 4.411, 8.519], [-6.522, 4.401, 8.564], [2.16, 4.329, 8.608], [0.001, 8.788, 9.714], [-0.101, 4.413, 10.096], [-8.724, 4.395, 10.093], [-4.342, 8.56, 10.133], [-4.36, 4.445, 10.177], [0.06, 6.764, 11.358], [0.096, 10.828, 11.361], [-4.075, 10.842, 11.491], [-0.105, 2.227, 11.654], [-4.395, 6.482, 11.993], [2.054, 9.801, 12.874], [-1.743, 7.93, 12.979], [2.548, 5.746, 12.989], [-6.728, 7.114, 13.27], [-0.666, 10.422, 13.915], [-3.472, 9.706, 13.946], [0.91, 7.5, 13.961], [3.827, 8.116, 14.013], [-2.8, 2.834, 14.632], [-0.382, 2.119, 14.638], [-7.151, 4.875, 14.669], [-1.071, 6.318, 14.737], [-3.451, 6.929, 14.799], [-5.39, 8.613, 14.852], [0.927, 4.722, 14.843], [-4.771, 4.353, 14.846], [-2.591, 11.33, 15.612], [1.783, 9.214, 15.631], [-1.374, 8.65, 15.697], [2.978, 6.498, 15.75], [-6.319, 6.714, 16.065], [-1.913, 4.526, 16.109], [-4.251, 2.483, 16.615], [0.128, 0.306, 16.646], [0.371, 6.684, 16.726], [0.242, 3.372, 16.731], [-3.974, 8.854, 16.784], [-4.12, 5.622, 16.748], [-4.104, 11.153, 17.579], [0.262, 8.954, 17.57], [-1.646, 2.192, 17.634], [-6.004, 4.396, 17.663], [2.114, 4.693, 17.647], [-2.226, 6.881, 17.641], [2.432, 7.84, 18.194], [-1.921, 10.03, 18.173], [-0.528, 4.826, 18.671], [-4.916, 7.018, 18.682], [1.029, 2.051, 18.689], [-3.335, 4.243, 18.683], [-1.022, 0.923, 19.602], [-5.387, 3.107, 19.604], [0.88, 10.197, 19.617], [-3.492, 12.378, 19.615], [1.51, 5.998, 19.594], [-2.863, 8.187, 19.582], [-0.385, 7.655, 19.611], [-4.758, 9.844, 19.615], [1.826, 3.679, 20.494], [-2.546, 5.869, 20.489], [-1.322, 3.23, 20.493], [-5.695, 5.414, 20.5], [2.429, 7.829, 21.028], [-1.94, 10.014, 21.017], [0.392, 1.197, 21.556], [-3.978, 3.384, 21.558], [0.103, 5.723, 21.548], [-4.269, 7.909, 21.544], [0.245, 8.924, 21.649], [-4.124, 11.114, 21.653], [0.249, 3.462, 22.428], [-4.121, 5.649, 22.426], [-1.655, 7.681, 22.514], [2.718, 5.495, 22.518], [-2.225, 1.427, 22.522], [-6.6, 3.614, 22.53], [-1.938, 4.551, 23.054], [-6.309, 6.736, 23.061], [-0.52, 10.318, 23.576], [3.854, 8.138, 23.592], [1.008, 7.525, 23.578], [-3.36, 9.72, 23.577], [-1.026, 6.384, 24.461], [-5.401, 8.569, 24.47], [-3.491, 6.919, 24.454], [0.879, 4.726, 24.469], [-2.845, 2.717, 24.476], [-7.229, 4.91, 24.491], [-4.763, 4.378, 24.459], [-0.379, 2.197, 24.478], [1.833, 9.122, 25.382], [-2.532, 11.327, 25.397], [-1.339, 8.712, 25.392], [3.05, 6.533, 25.398], [-1.953, 4.563, 25.892], [-6.3, 6.729, 25.906]]}, "structure_relaxed_in_r2scan": {"lattice_angstrom": [[4.37, 8.74, 0.0], [-8.74, 4.37, 0.0], [2.561, -3.041, 41.98]], "species": ["Mo", "Mo", "Mo", "Mo", "P", "P", "P", "Mo", "Mo", "P", "Mo", "Mo", "Mo", "Mo", "Mo", "Mo", "Mo", "Mo", "Mo", "Mo", "P", "P", "Mo", "P", "P", "Mo", "Al", "Al", "Al", "Al", "P", "Sb", "Sb", "Sb", "Sb", "Sb", "Al", "Al", "Al", "Al", "Al", "Sb", "Sb", "Sb", "Sb", "Sb", "Al", "Al", "Al", "Al", "Al", "Sb", "Sb", "Sb", "Sb", "Sb", "Al", "Al", "Al", "Al", "Al", "Sb", "Sb", "Sb", "Sb", "Sb", "Al", "Al", "Al", "Al", "Al", "Sb", "Sb", "Sb", "Sb", "Sb", "Al", "Al", "Al", "Al", "Al", "Sb", "Sb", "Sb", "Sb", "Sb", "Al", "Al", "Al", "Al", "Al", "Sb", "Sb", "Sb", "Sb", "Sb", "Al", "Al", "Al", "Al", "Al", "Sb", "Sb", "Sb", "Sb", "Sb", "Al", "Al", "Al", "Al", "Al", "Mo", "Mo", "Al", "P", "Mo", "P", "P", "Mo", "P", "Mo", "Mo", "Mo", "Mo", "Mo", "Mo", "Mo", "Mo", "Mo", "Mo", "Mo", "P", "Mo", "P", "P", "P", "Mo", "Mo", "Mo", "Mo", "Mo", "Mo", "Mo", "Mo", "Mo", "Mo", "P", "P", "Mo", "Mo", "P", "P", "Mo", "Mo", "Mo", "Mo", "Mo", "Mo", "Mo", "Mo", "Mo", "Mo", "Mo", "Mo", "P", "P", "P", "P", "Mo", "Mo", "Mo", "Mo", "Mo", "Mo", "Mo", "Mo", "Mo", "Mo", "P", "P", "Mo", "Mo", "P", "P", "Mo", "Mo", "Mo", "Mo", "Mo", "Mo", "Mo", "Mo"], "cartesian_positions_angstrom": [[2.23, 7.581, -15.556], [-6.859, 5.453, -15.562], [-2.204, 9.703, -15.522], [-2.408, 3.319, -15.497], [2.055, 4.32, -15.48], [-2.31, 6.477, -15.449], [-2.319, 11.926, -14.613], [-0.432, 7.801, -14.664], [-4.201, 5.184, -14.673], [2.105, 9.84, -14.582], [-4.802, 10.035, -14.568], [0.161, 3.006, -14.52], [-0.116, 10.848, -14.045], [4.25, 8.681, -13.985], [-5.988, 7.232, -13.652], [1.392, 5.771, -13.608], [-3.067, 7.951, -13.606], [-1.581, 5.106, -13.5], [-6.053, 4.528, -12.752], [1.468, 8.462, -12.747], [-3.649, 3.868, -12.67], [-0.953, 9.108, -12.654], [-2.934, 10.546, -12.55], [0.769, 1.643, -12.516], [3.382, 6.958, -12.508], [-1.654, 2.446, -12.455], [-4.237, 6.202, -11.99], [-0.326, 6.83, -11.953], [0.551, 4.009, -11.937], [-5.128, 8.999, -11.952], [-2.255, 6.305, -10.827], [2.154, 9.291, -10.207], [-6.561, 3.78, -10.111], [-2.033, 3.82, -9.959], [-2.345, 9.568, -9.926], [-6.475, 7.884, -9.785], [0.002, 8.954, -8.624], [4.324, 8.751, -8.666], [-4.361, 4.211, -8.533], [-4.414, 8.814, -8.371], [0.124, 4.349, -8.387], [-4.373, 2.181, -6.852], [-4.329, 6.492, -7.007], [-4.418, 11.031, -6.932], [0.012, 2.111, -6.939], [-0.005, 6.672, -7.059], [2.185, 6.555, -5.408], [-2.185, 2.185, -5.408], [-2.185, 6.555, -5.408], [-2.185, 10.925, -5.408], [-6.555, 6.555, -5.408], [2.185, 8.74, -3.863], [-2.185, 4.37, -3.863], [-2.185, 8.74, -3.863], [-6.555, 4.37, -3.863], [2.185, 4.37, -3.863], [-4.37, 8.74, -2.318], [0.0, 0.0, -2.318], [0.0, 4.37, -2.318], [0.0, 8.74, -2.318], [-4.37, 4.37, -2.318], [-4.37, 10.925, -0.772], [0.0, 2.185, -0.772], [0.0, 6.555, -0.772], [-4.37, 2.185, -0.772], [-4.37, 6.555, -0.772], [-2.185, 6.555, 0.772], [-2.185, 10.925, 0.772], [-6.555, 6.555, 0.772], [2.185, 6.555, 0.772], [-2.185, 2.185, 0.772], [-2.185, 8.74, 2.318], [-6.555, 4.37, 2.318], [2.185, 4.37, 2.318], [2.185, 8.74, 2.318], [-2.185, 4.37, 2.318], [0.0, 4.37, 3.863], [0.0, 8.74, 3.863], [-4.37, 4.37, 3.863], [-4.37, 8.74, 3.863], [-4.37, 13.11, 3.863], [0.0, 6.555, 5.408], [-4.37, 2.185, 5.408], [-4.37, 6.555, 5.408], [-4.37, 10.925, 5.408], [0.0, 2.185, 5.408], [-6.562, 6.562, 6.977], [2.201, 6.494, 6.965], [-2.174, 2.214, 6.952], [-2.187, 6.521, 6.906], [-2.199, 10.947, 6.959], [-2.274, 8.694, 8.388], [2.297, 8.729, 8.412], [-2.236, 4.409, 8.524], [-6.522, 4.387, 8.548], [2.161, 4.332, 8.605], [0.004, 8.783, 9.712], [-0.101, 4.422, 10.119], [-8.707, 4.332, 10.098], [-4.335, 8.521, 10.121], [-4.37, 4.468, 10.177], [0.042, 6.787, 11.385], [0.02, 10.84, 11.332], [-3.997, 10.778, 11.515], [-0.178, 2.177, 11.631], [-4.469, 6.49, 12.012], [2.0, 9.78, 12.827], [-1.769, 7.93, 12.953], [2.561, 5.783, 12.975], [-6.821, 7.142, 13.242], [-0.658, 10.37, 13.874], [-3.425, 9.702, 14.033], [0.937, 7.502, 14.017], [3.84, 8.079, 14.003], [-2.796, 2.85, 14.557], [-0.39, 2.088, 14.64], [-7.147, 4.876, 14.617], [-1.088, 6.311, 14.717], [-3.456, 6.964, 14.817], [-5.41, 8.611, 14.84], [0.905, 4.74, 14.88], [-4.779, 4.318, 14.834], [-2.57, 11.34, 15.61], [1.786, 9.235, 15.603], [-1.34, 8.641, 15.725], [2.974, 6.493, 15.784], [-6.321, 6.709, 16.065], [-1.891, 4.502, 16.09], [-4.201, 2.535, 16.599], [0.141, 0.359, 16.614], [0.361, 6.675, 16.743], [0.23, 3.32, 16.727], [-3.996, 8.855, 16.808], [-4.117, 5.587, 16.721], [-4.071, 11.189, 17.58], [0.301, 8.996, 17.565], [-1.672, 2.199, 17.69], [-6.02, 4.393, 17.66], [2.113, 4.669, 17.633], [-2.216, 6.84, 17.621], [2.454, 7.85, 18.172], [-1.887, 10.036, 18.163], [-0.517, 4.807, 18.693], [-4.9, 7.015, 18.687], [1.015, 2.051, 18.727], [-3.349, 4.257, 18.714], [-1.015, 0.909, 19.645], [-5.388, 3.103, 19.624], [0.884, 10.194, 19.643], [-3.477, 12.385, 19.639], [1.515, 6.02, 19.572], [-2.858, 8.214, 19.541], [-0.397, 7.664, 19.6], [-4.776, 9.857, 19.613], [1.829, 3.694, 20.497], [-2.561, 5.887, 20.491], [-1.319, 3.241, 20.516], [-5.687, 5.427, 20.505], [2.43, 7.824, 21.025], [-1.941, 10.016, 21.015], [0.4, 1.214, 21.593], [-3.984, 3.405, 21.578], [0.104, 5.735, 21.538], [-4.25, 7.926, 21.538], [0.239, 8.909, 21.638], [-4.134, 11.092, 21.642], [0.263, 3.482, 22.456], [-4.116, 5.67, 22.46], [-1.657, 7.671, 22.513], [2.72, 5.473, 22.531], [-2.243, 1.434, 22.521], [-6.608, 3.614, 22.517], [-1.932, 4.554, 23.06], [-6.3, 6.744, 23.077], [-0.516, 10.313, 23.58], [3.858, 8.13, 23.588], [1.004, 7.529, 23.58], [-3.361, 9.729, 23.588], [-1.033, 6.378, 24.477], [-5.409, 8.564, 24.513], [-3.484, 6.936, 24.48], [0.872, 4.74, 24.474], [-2.835, 2.74, 24.492], [-7.215, 4.927, 24.478], [-4.763, 4.372, 24.475], [-0.376, 2.188, 24.468], [1.823, 9.141, 25.36], [-2.566, 11.354, 25.388], [-1.31, 8.706, 25.378], [3.044, 6.534, 25.38], [-1.941, 4.578, 25.907], [-6.303, 6.721, 25.937]]}}, {"contact_face": "(110)", "contact_strains_percent": [-0.3, -4.4], "area_angstrom2": 95.5, "formula": "Al46Mo91P36Sb40", "electron_barrier_eV": 1.07, "hole_barrier_eV": 0.5, "interface_energy_J_per_m2": 1.12, "k_mesh": [4, 4, 1], "largest_force_eV_per_angstrom": 0.117, "relaxation_settled": true, "thickest_mixed_layer_angstrom": 0.1, "contact_atoms": 127, "contact_atoms_over_3.6_angstrom_from_the_semiconductors": 92, "structure_from_the_learned_potential": {"lattice_angstrom": [[4.37, 8.74, 0.0], [-8.74, 4.37, 0.0], [-4.129, -3.025, 45.249]], "species": ["P", "P", "P", "P", "P", "P", "Mo", "Mo", "Mo", "Mo", "Mo", "Mo", "Mo", "Mo", "Mo", "Mo", "Mo", "Mo", "Mo", "Mo", "Mo", "Mo", "Mo", "P", "P", "P", "P", "P", "P", "Al", "Al", "Al", "Al", "Al", "Al", "Sb", "Sb", "Sb", "Sb", "Sb", "Al", "Al", "Al", "Al", "Al", "Sb", "Sb", "Sb", "Sb", "Sb", "Al", "Al", "Al", "Al", "Al", "Sb", "Sb", "Sb", "Sb", "Sb", "Al", "Al", "Al", "Al", "Al", "Sb", "Sb", "Sb", "Sb", "Sb", "Al", "Al", "Al", "Al", "Al", "Sb", "Sb", "Sb", "Sb", "Sb", "Al", "Al", "Al", "Al", "Al", "Sb", "Sb", "Sb", "Sb", "Sb", "Al", "Al", "Al", "Al", "Al", "Sb", "Sb", "Sb", "Sb", "Sb", "Al", "Al", "Al", "Al", "Al", "Sb", "Sb", "Sb", "Sb", "Sb", "Al", "Al", "Al", "Al", "Mo", "Mo", "Al", "P", "P", "P", "P", "P", "P", "Mo", "Mo", "Mo", "Mo", "Mo", "Mo", "Mo", "Mo", "Mo", "Mo", "Mo", "Mo", "Mo", "Mo", "Mo", "Mo", "Mo", "Mo", "P", "P", "P", "P", "P", "P", "Mo", "Mo", "Mo", "Mo", "Mo", "Mo", "Mo", "Mo", "Mo", "Mo", "Mo", "Mo", "Mo", "Mo", "Mo", "Mo", "Mo", "Mo", "P", "P", "P", "P", "P", "P", "Mo", "Mo", "Mo", "Mo", "Mo", "Mo", "Mo", "Mo", "Mo", "Mo", "Mo", "Mo", "Mo", "Mo", "Mo", "Mo", "Mo", "Mo", "P", "P", "P", "P", "P", "P", "Mo", "Mo", "Mo", "Mo", "Mo", "Mo", "Mo", "Mo", "Mo", "Mo", "Mo", "Mo", "Mo", "Mo", "Mo", "Mo", "Mo", "Mo"], "cartesian_positions_angstrom": [[2.615, 6.605, -16.152], [-1.716, 5.093, -16.1], [-4.839, 7.102, -16.107], [-0.459, 1.361, -16.044], [-0.513, 8.654, -16.032], [-6.11, 3.614, -16.025], [-2.512, 7.357, -15.675], [-4.09, 12.15, -15.67], [1.838, 8.912, -15.643], [-4.084, 4.815, -15.611], [0.306, 6.301, -15.607], [-6.846, 5.951, -15.545], [-6.463, 8.711, -15.43], [-2.133, 2.888, -15.322], [-2.286, 10.125, -15.205], [0.112, 3.641, -14.014], [-4.258, 2.096, -13.908], [2.485, 6.977, -13.728], [-0.409, 8.173, -13.664], [-0.361, 0.799, -13.663], [-1.943, 5.617, -13.648], [-4.675, 6.707, -13.527], [-6.338, 4.037, -13.506], [-2.833, 8.233, -13.462], [-3.932, 11.384, -13.339], [-3.916, 4.348, -13.205], [-7.094, 6.436, -13.099], [1.72, 9.236, -13.035], [0.413, 5.844, -13.102], [-6.057, 8.873, -12.801], [-1.976, 2.865, -12.489], [-1.919, 10.287, -12.278], [-2.968, 6.6, -11.312], [2.199, 6.784, -11.197], [-5.704, 6.499, -11.039], [-6.533, 4.124, -10.245], [-2.198, 4.268, -10.148], [-2.211, 8.813, -10.014], [2.13, 9.054, -9.947], [2.19, 4.415, -9.9], [-8.709, 4.385, -8.597], [-4.408, 4.268, -8.606], [-0.092, 4.356, -8.497], [-0.02, 8.755, -8.449], [-4.329, 8.807, -8.398], [-4.382, 2.191, -6.917], [-4.363, 6.499, -7.014], [-4.363, 11.006, -6.929], [0.017, 2.165, -6.972], [-0.013, 6.541, -6.956], [2.185, 6.555, -5.408], [-2.185, 2.185, -5.408], [-2.185, 6.555, -5.408], [-2.185, 10.925, -5.408], [-6.555, 6.555, -5.408], [2.185, 8.74, -3.863], [-2.185, 4.37, -3.863], [-2.185, 8.74, -3.863], [-6.555, 4.37, -3.863], [2.185, 4.37, -3.863], [-4.37, 8.74, -2.318], [0.0, 0.0, -2.318], [0.0, 4.37, -2.318], [0.0, 8.74, -2.318], [-4.37, 4.37, -2.318], [-4.37, 10.925, -0.772], [0.0, 2.185, -0.772], [0.0, 6.555, -0.772], [-4.37, 2.185, -0.772], [-4.37, 6.555, -0.772], [-2.185, 6.555, 0.772], [-2.185, 10.925, 0.772], [-6.555, 6.555, 0.772], [2.185, 6.555, 0.772], [-2.185, 2.185, 0.772], [-2.185, 8.74, 2.318], [-6.555, 4.37, 2.318], [2.185, 4.37, 2.318], [2.185, 8.74, 2.318], [-2.185, 4.37, 2.318], [0.0, 4.37, 3.863], [0.0, 8.74, 3.863], [-4.37, 4.37, 3.863], [-4.37, 8.74, 3.863], [-4.37, 13.11, 3.863], [0.0, 6.555, 5.408], [-4.37, 2.185, 5.408], [-4.37, 6.555, 5.408], [-4.37, 10.925, 5.408], [0.0, 2.185, 5.408], [-6.548, 6.522, 6.943], [2.184, 6.557, 6.934], [-2.194, 2.22, 6.956], [-2.195, 6.503, 6.964], [-2.177, 10.949, 6.954], [-2.205, 8.728, 8.43], [2.137, 4.347, 8.443], [2.262, 8.759, 8.456], [-6.467, 4.379, 8.562], [-2.268, 4.347, 8.613], [0.024, 8.724, 9.885], [-4.413, 8.738, 9.946], [-8.677, 4.389, 10.037], [-0.013, 4.281, 10.034], [-4.401, 4.425, 10.326], [0.073, 6.543, 11.417], [-4.342, 10.913, 11.47], [0.044, 2.148, 11.648], [-0.196, 10.731, 11.642], [-4.43, 6.754, 11.721], [2.203, 6.748, 12.98], [-2.228, 2.064, 13.075], [-2.532, 9.811, 13.16], [-1.805, 7.183, 13.154], [0.243, 9.327, 14.226], [-4.068, 7.81, 14.232], [0.489, 2.067, 14.347], [-1.512, 3.676, 14.781], [-5.874, 9.341, 14.817], [-4.632, 5.597, 14.962], [-4.567, 12.829, 14.984], [-0.188, 7.077, 15.044], [-1.449, 10.856, 15.05], [2.12, 7.3, 15.51], [-3.814, 3.291, 15.523], [-2.273, 5.902, 15.543], [0.52, 4.7, 15.512], [-3.814, 10.488, 15.541], [-6.65, 4.394, 15.553], [-1.849, 1.344, 15.695], [-6.278, 7.16, 15.913], [-1.9, 8.595, 15.876], [0.339, 9.299, 17.126], [0.247, 1.994, 17.213], [-4.092, 7.825, 17.225], [-1.641, 3.956, 17.461], [-4.473, 12.407, 17.498], [-6.016, 9.809, 17.484], [-4.452, 5.106, 17.513], [-0.087, 6.56, 17.508], [-1.652, 11.258, 17.517], [0.704, 4.238, 17.92], [-3.685, 10.073, 17.956], [-3.674, 2.785, 17.936], [-6.788, 4.839, 17.967], [-2.418, 6.274, 17.993], [1.943, 7.734, 17.997], [-6.258, 7.118, 18.741], [-1.881, 8.572, 18.736], [-1.901, 1.289, 18.714], [-5.533, 4.44, 20.029], [-1.159, 5.895, 20.038], [3.212, 7.349, 20.03], [1.456, 5.327, 19.998], [-2.915, 11.154, 20.019], [-2.91, 3.876, 19.991], [-8.203, 5.124, 20.022], [-3.836, 6.583, 20.032], [0.524, 8.041, 20.023], [-0.267, 3.179, 20.006], [-4.641, 8.999, 20.018], [-0.273, 10.456, 20.01], [-6.272, 7.123, 21.336], [-1.902, 8.578, 21.331], [-1.899, 1.298, 21.313], [-6.795, 4.824, 22.074], [-2.427, 6.286, 22.084], [1.943, 7.744, 22.07], [0.668, 4.283, 22.054], [-3.7, 10.102, 22.07], [-3.699, 2.822, 22.048], [-6.028, 9.8, 22.545], [-1.653, 11.251, 22.549], [-1.654, 3.969, 22.543], [-4.47, 5.126, 22.556], [-0.1, 6.589, 22.559], [-4.471, 12.415, 22.557], [0.272, 2.025, 22.845], [-4.101, 7.848, 22.864], [0.27, 9.308, 22.848], [-6.281, 7.111, 24.274], [-1.908, 8.569, 24.271], [-1.917, 1.283, 24.256], [2.08, 7.301, 24.576], [-6.653, 4.403, 24.581], [-2.286, 5.851, 24.582], [-3.846, 3.241, 24.565], [0.538, 4.691, 24.573], [-3.843, 10.523, 24.576], [-5.873, 9.36, 25.053], [-1.52, 10.825, 25.06], [-1.509, 3.529, 25.03], [-4.608, 5.554, 25.072], [-0.245, 6.997, 25.078], [-4.619, 12.841, 25.043], [-4.074, 7.848, 25.817], [0.282, 9.302, 25.781], [0.285, 2.02, 25.809], [-3.359, 5.192, 27.133], [1.021, 6.65, 27.128], [-3.349, 12.449, 27.072], [-5.113, 10.415, 27.115], [-5.085, 3.144, 27.094], [-0.725, 4.619, 27.064], [-6.004, 5.855, 27.13], [-1.658, 7.322, 27.126], [2.719, 8.758, 27.103], [-6.812, 8.299, 27.121], [-2.467, 9.728, 27.12], [-2.458, 2.456, 27.089], [-4.119, 7.855, 28.452], [0.326, 9.317, 28.402], [0.279, 2.02, 28.383]]}, "structure_relaxed_in_r2scan": {"lattice_angstrom": [[4.37, 8.74, 0.0], [-8.74, 4.37, 0.0], [-4.121, -3.027, 45.298]], "species": ["P", "P", "P", "P", "P", "P", "Mo", "Mo", "Mo", "Mo", "Mo", "Mo", "Mo", "Mo", "Mo", "Mo", "Mo", "Mo", "Mo", "Mo", "Mo", "Mo", "Mo", "P", "P", "P", "P", "P", "P", "Al", "Al", "Al", "Al", "Al", "Al", "Sb", "Sb", "Sb", "Sb", "Sb", "Al", "Al", "Al", "Al", "Al", "Sb", "Sb", "Sb", "Sb", "Sb", "Al", "Al", "Al", "Al", "Al", "Sb", "Sb", "Sb", "Sb", "Sb", "Al", "Al", "Al", "Al", "Al", "Sb", "Sb", "Sb", "Sb", "Sb", "Al", "Al", "Al", "Al", "Al", "Sb", "Sb", "Sb", "Sb", "Sb", "Al", "Al", "Al", "Al", "Al", "Sb", "Sb", "Sb", "Sb", "Sb", "Al", "Al", "Al", "Al", "Al", "Sb", "Sb", "Sb", "Sb", "Sb", "Al", "Al", "Al", "Al", "Al", "Sb", "Sb", "Sb", "Sb", "Sb", "Al", "Al", "Al", "Al", "Mo", "Mo", "Al", "P", "P", "P", "P", "P", "P", "Mo", "Mo", "Mo", "Mo", "Mo", "Mo", "Mo", "Mo", "Mo", "Mo", "Mo", "Mo", "Mo", "Mo", "Mo", "Mo", "Mo", "Mo", "P", "P", "P", "P", "P", "P", "Mo", "Mo", "Mo", "Mo", "Mo", "Mo", "Mo", "Mo", "Mo", "Mo", "Mo", "Mo", "Mo", "Mo", "Mo", "Mo", "Mo", "Mo", "P", "P", "P", "P", "P", "P", "Mo", "Mo", "Mo", "Mo", "Mo", "Mo", "Mo", "Mo", "Mo", "Mo", "Mo", "Mo", "Mo", "Mo", "Mo", "Mo", "Mo", "Mo", "P", "P", "P", "P", "P", "P", "Mo", "Mo", "Mo", "Mo", "Mo", "Mo", "Mo", "Mo", "Mo", "Mo", "Mo", "Mo", "Mo", "Mo", "Mo", "Mo", "Mo", "Mo"], "cartesian_positions_angstrom": [[2.627, 6.612, -16.173], [-1.722, 5.13, -16.168], [-4.843, 7.135, -16.132], [-0.468, 1.355, -16.057], [-0.511, 8.659, -16.053], [-6.108, 3.631, -16.078], [-2.513, 7.392, -15.745], [-4.07, 12.139, -15.689], [1.834, 8.903, -15.667], [-4.086, 4.838, -15.65], [0.31, 6.303, -15.659], [-6.844, 5.955, -15.581], [-6.527, 8.705, -15.463], [-2.164, 2.924, -15.384], [-2.301, 10.137, -15.22], [0.127, 3.636, -14.012], [-4.272, 2.113, -13.975], [2.445, 6.994, -13.703], [-0.454, 8.161, -13.7], [-0.39, 0.829, -13.727], [-1.957, 5.651, -13.731], [-4.677, 6.711, -13.558], [-6.374, 4.027, -13.525], [-2.858, 8.268, -13.521], [-3.962, 11.424, -13.332], [-3.895, 4.34, -13.277], [-7.092, 6.405, -13.139], [1.694, 9.307, -13.141], [0.39, 5.843, -13.181], [-6.094, 8.863, -12.842], [-1.968, 2.92, -12.532], [-1.886, 10.268, -12.286], [-2.831, 6.588, -11.382], [2.295, 6.836, -11.178], [-5.64, 6.598, -11.089], [-6.519, 4.238, -10.267], [-2.199, 4.237, -10.123], [-2.193, 8.82, -10.008], [2.147, 9.093, -9.916], [2.212, 4.468, -9.884], [-8.696, 4.398, -8.585], [-4.397, 4.239, -8.585], [-0.086, 4.344, -8.484], [-0.003, 8.73, -8.431], [-4.304, 8.804, -8.375], [-4.39, 2.169, -6.908], [-4.366, 6.488, -7.004], [-4.359, 11.012, -6.927], [0.024, 2.164, -6.958], [-0.013, 6.524, -6.944], [2.185, 6.555, -5.408], [-2.185, 2.185, -5.408], [-2.185, 6.555, -5.408], [-2.185, 10.925, -5.408], [-6.555, 6.555, -5.408], [2.185, 8.74, -3.863], [-2.185, 4.37, -3.863], [-2.185, 8.74, -3.863], [-6.555, 4.37, -3.863], [2.185, 4.37, -3.863], [-4.37, 8.74, -2.318], [0.0, 0.0, -2.318], [0.0, 4.37, -2.318], [0.0, 8.74, -2.318], [-4.37, 4.37, -2.318], [-4.37, 10.925, -0.772], [0.0, 2.185, -0.772], [0.0, 6.555, -0.772], [-4.37, 2.185, -0.772], [-4.37, 6.555, -0.772], [-2.185, 6.555, 0.772], [-2.185, 10.925, 0.772], [-6.555, 6.555, 0.772], [2.185, 6.555, 0.772], [-2.185, 2.185, 0.772], [-2.185, 8.74, 2.318], [-6.555, 4.37, 2.318], [2.185, 4.37, 2.318], [2.185, 8.74, 2.318], [-2.185, 4.37, 2.318], [0.0, 4.37, 3.863], [0.0, 8.74, 3.863], [-4.37, 4.37, 3.863], [-4.37, 8.74, 3.863], [-4.37, 13.11, 3.863], [0.0, 6.555, 5.408], [-4.37, 2.185, 5.408], [-4.37, 6.555, 5.408], [-4.37, 10.925, 5.408], [0.0, 2.185, 5.408], [-6.546, 6.522, 6.942], [2.185, 6.546, 6.941], [-2.195, 2.208, 6.95], [-2.194, 6.501, 6.961], [-2.178, 10.951, 6.959], [-2.202, 8.724, 8.418], [2.146, 4.335, 8.448], [2.249, 8.753, 8.445], [-6.471, 4.387, 8.562], [-2.27, 4.333, 8.589], [0.022, 8.704, 9.881], [-4.397, 8.713, 9.949], [-8.692, 4.4, 10.025], [-0.02, 4.264, 10.014], [-4.388, 4.427, 10.322], [0.024, 6.52, 11.385], [-4.362, 10.913, 11.438], [-0.004, 2.154, 11.668], [-0.23, 10.715, 11.617], [-4.484, 6.741, 11.736], [2.175, 6.729, 12.931], [-2.285, 2.085, 13.09], [-2.537, 9.796, 13.103], [-1.855, 7.155, 13.124], [0.218, 9.318, 14.236], [-4.124, 7.799, 14.295], [0.5, 2.084, 14.357], [-1.528, 3.661, 14.841], [-5.924, 9.374, 14.706], [-4.639, 5.548, 14.966], [-4.592, 12.858, 15.011], [-0.253, 7.094, 15.058], [-1.505, 10.84, 15.012], [2.077, 7.312, 15.486], [-3.849, 3.282, 15.482], [-2.285, 5.908, 15.554], [0.517, 4.691, 15.519], [-3.853, 10.49, 15.501], [-6.677, 4.407, 15.559], [-1.866, 1.346, 15.704], [-6.211, 7.196, 15.872], [-1.941, 8.621, 15.95], [0.326, 9.29, 17.108], [0.229, 1.978, 17.217], [-4.131, 7.812, 17.271], [-1.648, 3.96, 17.466], [-4.488, 12.413, 17.496], [-6.009, 9.821, 17.488], [-4.447, 5.123, 17.525], [-0.078, 6.581, 17.521], [-1.647, 11.266, 17.507], [0.704, 4.249, 17.865], [-3.68, 10.096, 17.932], [-3.676, 2.797, 17.899], [-6.784, 4.827, 17.938], [-2.394, 6.273, 17.997], [1.951, 7.734, 18.009], [-6.285, 7.12, 18.728], [-1.89, 8.588, 18.736], [-1.921, 1.292, 18.701], [-5.507, 4.464, 20.023], [-1.139, 5.898, 20.067], [3.239, 7.36, 20.053], [1.49, 5.335, 19.974], [-2.896, 11.176, 20.021], [-2.893, 3.888, 19.989], [-8.162, 5.138, 20.042], [-3.8, 6.6, 20.054], [0.547, 8.051, 20.043], [-0.243, 3.208, 19.99], [-4.608, 9.029, 20.025], [-0.25, 10.487, 20.008], [-6.274, 7.135, 21.343], [-1.895, 8.588, 21.357], [-1.89, 1.309, 21.334], [-6.789, 4.844, 22.097], [-2.424, 6.31, 22.12], [1.944, 7.767, 22.095], [0.674, 4.298, 22.055], [-3.695, 10.114, 22.083], [-3.688, 2.825, 22.064], [-6.026, 9.807, 22.541], [-1.65, 11.266, 22.542], [-1.649, 3.983, 22.536], [-4.467, 5.136, 22.548], [-0.092, 6.593, 22.561], [-4.462, 12.42, 22.551], [0.263, 2.044, 22.874], [-4.113, 7.868, 22.888], [0.26, 9.318, 22.882], [-6.277, 7.113, 24.238], [-1.918, 8.555, 24.27], [-1.914, 1.281, 24.246], [2.093, 7.31, 24.59], [-6.638, 4.407, 24.592], [-2.274, 5.859, 24.597], [-3.829, 3.254, 24.573], [0.547, 4.7, 24.586], [-3.836, 10.53, 24.584], [-5.86, 9.35, 25.04], [-1.504, 10.835, 25.036], [-1.486, 3.526, 25.009], [-4.602, 5.574, 25.058], [-0.222, 6.991, 25.088], [-4.602, 12.859, 25.027], [-4.07, 7.854, 25.815], [0.279, 9.299, 25.771], [0.316, 2.033, 25.822], [-3.319, 5.191, 27.135], [1.054, 6.663, 27.163], [-3.329, 12.448, 27.083], [-5.093, 10.455, 27.107], [-5.054, 3.165, 27.084], [-0.701, 4.641, 27.073], [-5.974, 5.852, 27.118], [-1.62, 7.328, 27.141], [2.748, 8.786, 27.089], [-6.796, 8.321, 27.123], [-2.428, 9.761, 27.095], [-2.423, 2.487, 27.068], [-4.131, 7.85, 28.466], [0.33, 9.317, 28.408], [0.291, 2.032, 28.39]]}}], "notes_on_the_results": {"notes": ["the search could add or remove atoms at the chemical potentials given, as if from a reservoir, and the interface energy includes what that gained; had the two crystals been their only source, with pure elements left over, the same cells would give 1.49 J/m², or less if those elements reacted in turn"]}, "run_times": ["structure search with the learned potential PET-MAD, 3 runs (189 to 213 atoms): 802 to 958 s each on 16 vCPUs (AMD EPYC, Intel Xeon).", "r²SCAN relaxation in our DFT code, 2 runs (189 to 192 atoms): 295 to 520 s each on 16 vCPUs (AMD EPYC).", "r²SCAN single point in our DFT code (189 atoms): 496 s on 60 vCPUs (AMD EPYC).", "r²SCAN single point in our DFT code, 2 runs (192 to 213 atoms): 244 to 372 s each on 60 vCPUs (AMD EPYC, Intel Xeon).", "r²SCAN relaxation in our DFT code (213 atoms): 292 s on 60 vCPUs (AMD EPYC)."]}